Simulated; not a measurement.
{"material": "amorphous Sb₁₅Se₇₅Te₁₀", "nominal_atomic_percent": {"Sb": 15.0, "Se": 75.0, "Te": 10.0}, "how_its_cells_were_made": "A learned potential (a NEP) cooled 6 melts of about 100 atoms (starting temperature 1200 K) at 0.7 K/ps, under 0.3 GPa, and another, PET-MAD, annealed them. VASP, in r²SCAN+rVV10 without spin, then relaxed each glass's atoms and volume at 0 K. The melts were cooled under a load, which was chosen to bring six trial glasses near their measured densities. So fast a quench leaves more disorder than a real glass has, and the composition may really crystallise or unmix.", "cell": "Number 5 of 6. One cell's values scatter about the glass's.", "atoms_in_the_cell": {"Sb": 14, "Se": 73, "Te": 10}, "structure": {"method": "A learned potential's quench, last relaxed in r²SCAN+rVV10 by our DFT code.", "cubic_cell_side_angstrom": 14.52, "positions_angstrom": {"Sb": [[5.19, 4.72, 7.65], [2.47, 0.35, 4.39], [14.48, 5.47, 6.45], [7.29, 3.94, 11.44], [0.17, 9.1, 7.23], [1.55, 1.94, 7.75], [8.71, 4.47, 7.96], [10.83, 8.99, 9.33], [4.84, 11.99, 6.0], [3.2, 9.65, 14.41], [7.86, 3.43, 4.69], [8.28, 0.21, 11.99], [13.69, 2.12, 10.93], [11.13, 2.72, 13.34]], "Se": [[4.68, 1.67, 4.78], [10.72, 14.32, 11.13], [3.8, 1.23, 12.54], [13.98, 0.34, 12.91], [9.46, 3.11, 10.29], [4.78, 10.52, 8.16], [13.94, 3.43, 8.03], [8.7, 2.17, 13.88], [4.01, 14.11, 7.09], [10.2, 10.79, 11.13], [8.2, 14.34, 6.76], [4.68, 1.64, 10.4], [3.27, 3.31, 9.46], [12.19, 10.64, 7.65], [2.55, 7.74, 6.94], [0.85, 3.96, 11.75], [8.94, 4.67, 2.58], [10.11, 3.27, 6.04], [2.61, 5.56, 0.72], [6.56, 12.98, 0.2], [4.46, 11.21, 12.64], [11.96, 14.24, 7.73], [13.08, 4.96, 4.26], [10.6, 5.53, 13.06], [7.96, 12.46, 3.64], [2.75, 12.67, 11.93], [2.11, 6.72, 9.04], [8.27, 5.97, 12.9], [4.16, 3.31, 13.66], [5.29, 8.04, 0.01], [11.86, 8.71, 4.42], [6.46, 5.85, 9.65], [0.39, 10.67, 2.17], [14.06, 4.91, 13.47], [13.5, 0.5, 6.13], [7.13, 5.67, 5.8], [0.71, 4.21, 0.88], [4.62, 3.51, 3.2], [8.65, 12.76, 13.64], [4.13, 10.77, 2.16], [10.58, 1.89, 2.64], [5.54, 8.54, 7.19], [6.75, 2.66, 7.79], [6.89, 12.92, 9.91], [8.6, 10.51, 6.67], [0.98, 12.0, 0.2], [9.23, 8.76, 11.96], [11.08, 14.19, 2.0], [0.83, 0.5, 9.78], [0.87, 2.53, 4.18], [0.93, 9.93, 10.55], [13.49, 9.4, 0.84], [8.71, 8.54, 3.42], [1.13, 11.52, 6.81], [3.4, 7.43, 3.87], [5.16, 8.86, 3.12], [13.05, 12.5, 8.88], [14.17, 8.6, 4.67], [13.42, 14.31, 2.32], [2.04, 4.24, 5.29], [9.47, 13.74, 4.88], [2.55, 11.08, 4.97], [2.12, 11.81, 9.82], [12.73, 7.77, 10.63], [7.88, 8.64, 7.77], [2.16, 0.95, 1.82], [2.68, 8.3, 10.67], [6.92, 9.36, 11.45], [5.64, 7.58, 12.23], [11.86, 6.56, 7.49], [1.97, 7.44, 2.03], [11.72, 14.37, 13.37], [12.02, 3.09, 1.25]], "Te": [[13.86, 13.03, 4.46], [5.91, 3.12, 1.01], [9.41, 9.03, 0.9], [11.07, 6.26, 5.11], [11.34, 10.87, 0.7], [11.36, 5.56, 10.56], [8.83, 12.54, 8.52], [3.06, 13.39, 0.71], [6.78, 14.35, 2.3], [7.37, 6.65, 2.39]]}}, "density": {"method": "The volume that VASP's r²SCAN+rVV10 gave after the learned potential's quench.", "known_error": "It was about 4% under the measured density in 32 chalcogenide glasses and films.", "g_per_cm3": 4.74}, "thermal_conductivity": {"method": "Calculated by the harmonic theory of Allen and Feldman, in r²SCAN+rVV10 without spin, by our plane-wave PAW DFT code. That relaxed the cell's atoms again at its volume, to 0.003 eV/Å, and found its force constants by perturbation theory, at 300 eV and Γ. They were interpolated to 4×4×4 wavevectors, with the long-ranged forces of the Born charges. A mode's diffusivity sums its couplings to the others by the heat flux, and we gave that sum's delta function a Gaussian's standard deviation of 0.33 meV, which is four spacings of the lower half of the modes. The modes have Bose–Einstein statistics, and the structure is frozen at every temperature. Anharmonicity, the long free paths of sound waves, any electrons' heat and a film's interfaces are left out.", "known_error": "It usually reads low, and it failed its check on changes. For about 35 chalcogenide glasses and films at room temperature, it gave a median of about 0.75 of the measured value, and 0.6 to 1.15 for eight in ten. Most bulk selenides read about 0.7, as did Ge₂Sb₂Te₅, the best-measured film, while one laboratory's films and two Te-rich glasses mostly read high. It followed the changes among bulk Ge–Ga–Se glasses, but among like tellurides it did worse than assuming none. Other temperatures are unchecked, and many such glasses soften or crystallise below 600 K.", "at_300_k_w_per_m_k": 0.132, "along_x_y_and_z_at_300_k_w_per_m_k": [0.133, 0.12, 0.143], "by_temperature_w_per_m_k": {"100 K": 0.123, "150 K": 0.128, "200 K": 0.13, "250 K": 0.131, "300 K": 0.132, "400 K": 0.133, "500 K": 0.133, "600 K": 0.133}}, "run_times": ["r²SCAN+rVV10 relaxation, perturbation theory with a field and Allen–Feldman sums in our DFT code (97 atoms): 861 s on 16 vCPUs (AMD EPYC)."]}